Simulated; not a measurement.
{"film": "amorphous Ga–Zn oxide (Ga:Zn = 1:2)", "defect": "an oxygen vacancy", "method": "Plane-wave PAW DFT in VASP 6.6.1, with the potentials In_d, Ga_d_GW, Zn, O and H, at 450 eV, in a periodic amorphous cell of about 72 metal atoms, made self-consistent at the one k-point (¼, ¼, ¼). Each run begins with a rough one in PBEsol, which in a charged cell gives a BRMIX warning, as it starts from neutral atoms. Every run is a single point at a structure that r²SCAN relaxed in our DFT code, in a cell that a learned potential had quenched. A defect's structure is a minimum from a search about one site. It needn't be the lowest there, nor its charge the stable one. The cell has one defect for about 100 O, and a uniform background cancels any charge. Its O are matched to the perfect film's by the least movement, which also names any vacant site, and a distance from the defect is from the nearest of that site and its H. r²SCAN and LAK are meta-GGAs, and HSE06 is a screened hybrid. A quadrupole coupling, as NMR sees it, is C_Q = eQV_zz/h, where V_zz is the largest principal value in size of the electric field gradient at the nucleus, with the atoms at rest and no spin. η is that tensor's asymmetry, from 0 to 1, and near 1 the sign of C_Q means little. Q is 2.85783 for ²H, −25.58 for ¹⁷O, 772 for ¹¹⁵In, 107 for ⁷¹Ga and 122 for ⁶⁷Zn, in mb (Pyykkö, Mol. Phys. 116, 1328, 2018), the last good to 8%. The cores are frozen, so their polarisation is left out. The atoms described are any H, any hydroxyl's O, the nearest metal to any H on metal and, where electrons are trapped, the nearby metal or pair of metals whose spheres gain most s electrons in r²SCAN. Beside an H, those must also match the metals that hold the electrons in our DFT code. If that leaves no O or no metal, the most changed one is added, which is that within 4 Å whose 1s level the defect moves most, up or down. In, Ga and Zn count as bonded to O within 2.65, 2.35 and 2.5 Å, and to H within 2.45, 2.2 and 2.25, and H to O within 1.3.", "film's_making": "The film is modelled by 7 cubic, periodic and stoichiometric cells of 156 atoms, with no surface and no hydrogen of their own. A learned potential cooled each from a melt, at 30 K/ps from 1,900 to 700 K, at no pressure. Most compositions were cooled more slowly, but those like this one then tend to crystallise. 1 more of this film's cells was dropped for beginning to crystallise. r²SCAN relaxed the cells to zero pressure, though a cube keeps a shear stress of about 1 GPa, and aged them: it put a vacancy (neutral, and +2) or a proton at each O, or a hydride beside each metal atom, relaxed, undid that and relaxed again, and kept any form that was over 0.04 eV lower with no O–O or metal–metal bond. A wider search can still find lower ones. A sputtered or ALD film isn't made so, and its structure may differ.", "known_errors": "Against PySCF's r²SCAN with all electrons in 11 small molecules, the gradients at In, Ga and Zn were on average 10 to 12% too small with the usual potentials, and 2 to 4% with semicore ones, which free the next s and p shells. With either they were about 4% too small at O, and 3% too large at H. In four cells of amorphous InGaZnO₄, semicore potentials raised In's by 10%, Ga's by 9% and Zn's by 4%. No value here is corrected for that. In five defects' cells with the usual potentials, a cutoff of 600 eV or four k-points moved an element's in r²SCAN by under 1% on average. No larger cell was tried, and no second code has repeated a film.", "lab_check": "Against seven measured couplings of Zn, Ga and O in crystalline oxides and hydroxides, r²SCAN's median miss was 20%, which misses our bar of 15%, LAK's 20% and HSE06's 18%. r²SCAN's were 20 to 26% too small at three Ga, 43% at the one Zn, and up to 17% too large at three O. With semicore potentials, which we tried afterwards, its median miss was 18%. We found none at In or H, or in a film.", "series": "Quadrupole couplings: oxygen vacancies in amorphous Ga–Zn oxide (Ga:Zn = 1:2)", "cell": {"name": "cell 2, site 131", "atoms_with_no_defect": "Ga24 Zn48 O84", "side_Å": 12.45, "film's_density_g/cm³": 5.14}, "charge": "0", "metals_about_the_vacant_site_in_the_perfect_film": "Ga2Zn", "atoms_within_4_Å_of_the_defect_or_described_below,_by_their_numbers_in_this_cell,_xyz_in_Å": "the vacant site: 0.00 0.00 0.00; Ga 2: 1.36 0.34 0.53; Ga 23: -1.12 0.59 0.93; Zn 37: -0.62 -1.56 -1.13; O 115: 2.02 1.13 -1.10; Zn 41: 0.60 0.77 -2.52; O 122: -2.07 1.81 -0.03; O 110: -2.35 -0.72 1.51; O 130: 1.27 -2.32 -1.18; O 79: 2.48 -0.86 1.29; O 141: -2.42 -1.03 -1.44; O 84: -0.71 1.50 2.54; O 81: 1.99 2.00 1.30; O 104: -0.83 -3.01 0.36; O 123: -0.08 -0.95 -3.13; O 76: -0.68 2.17 -2.72; Zn 26: -1.56 -2.36 2.15; Ga 4: 0.94 -3.59 0.12; Ga 20: 2.02 3.13 -0.31; Zn 59: 0.64 2.96 2.35; Zn 53: 1.92 -1.84 2.84; Zn 50: -3.76 -1.28 -0.07", "nuclei": [{"nucleus": "¹⁷O of atom 130", "is": "the most changed O within 4 Å", "neighbours_(and_how_many_O_each_metal_has)": "Ga at 1.85 Å (4 O), Zn at 2.02 Å (4 O), Zn at 2.03 Å (4 O), Zn at 2.20 Å (4 O)", "from_the_defect_Å": 2.89, "in_the_perfect_film": "Ga at 1.83 Å (4 O), Zn at 1.99 Å (4 O), Zn at 2.12 Å (4 O), Zn at 2.13 Å (5 O)", "moved_from_there_Å": 0.1, "in_the_perfect_film_in_r²SCAN": {"C_Q_MHz": 3.74, "η": 0.37}, "C_Q_MHz": {"r²SCAN": 3.66, "LAK": 3.46, "HSE06": 3.76}, "η": {"r²SCAN": 0.21, "LAK": 0.23, "HSE06": 0.2}}, {"nucleus": "⁷¹Ga of atom 2", "is": "a metal with a share of the trapped electrons", "neighbours": "O at 1.81, 1.93 and 1.93 Å; nearest metal Ga at 2.52 Å", "from_the_defect_Å": 1.5, "in_the_perfect_film": "O at 1.78, 1.83, 1.87 and 1.88 Å; nearest metal Ga at 2.93 Å", "moved_from_there_Å": 0.36, "s_electrons_gained_in_r²SCAN": 0.07, "in_the_perfect_film_in_r²SCAN": {"C_Q_MHz": 26.5, "η": 0.63}, "C_Q_MHz": {"r²SCAN": 23.8, "LAK": 24.7, "HSE06": 25.0}, "η": {"r²SCAN": 0.82, "LAK": 0.84, "HSE06": 0.82}}, {"nucleus": "⁷¹Ga of atom 23", "is": "a metal with a share of the trapped electrons", "neighbours": "O at 1.82, 1.89 and 1.89 Å; nearest metal Ga at 2.52 Å", "from_the_defect_Å": 1.57, "in_the_perfect_film": "O at 1.79, 1.85, 1.85 and 1.86 Å; nearest metal Zn at 3.07 Å", "moved_from_there_Å": 0.31, "s_electrons_gained_in_r²SCAN": 0.06, "in_the_perfect_film_in_r²SCAN": {"C_Q_MHz": -11.7, "η": 0.26}, "C_Q_MHz": {"r²SCAN": -13.3, "LAK": -14.1, "HSE06": -14.0}, "η": {"r²SCAN": 0.71, "LAK": 0.71, "HSE06": 0.72}}], "other_atoms_within_4_Å": {"columns": "the atom (and its neighbours), its distance from the defect in Å, C_Q in MHz in the perfect film in r²SCAN, the same here in r²SCAN, LAK and HSE06, and η here in r²SCAN", "rows": ["Zn 37 (4 O, was 5 O) 2.03 -15.7 38.1 38.8 38.4 0.67", "O 115 (Ga3Zn) 2.57 2.15 -2.99 -2.80 -3.08 0.55", "Zn 41 (4 O) 2.70 17.5 21.3 21.8 21.6 0.23", "O 122 (GaZn2) 2.75 4.66 4.85 4.57 5.01 0.70", "O 110 (GaZn3) 2.89 1.82 1.87 1.82 1.91 0.67", "O 79 (GaZn2) 2.92 5.51 5.31 5.01 5.46 0.32", "O 141 (GaZn2) 3.00 4.99 5.12 4.77 5.28 0.59", "O 84 (Ga2Zn2) 3.03 -2.75 2.62 2.56 2.69 0.94", "O 81 (Ga2Zn2) 3.10 2.44 2.41 2.38 2.44 0.08", "O 104 (Ga2Zn2) 3.14 -1.78 -1.52 -1.41 -1.65 0.92", "O 123 (Zn4) 3.27 3.81 3.89 3.67 4.03 0.32", "O 76 (GaZn2) 3.54 5.16 5.14 4.76 5.32 0.11", "Zn 26 (4 O) 3.55 -18.5 -20.9 -21.1 -21.8 0.42", "Ga 4 (4 O) 3.72 13.1 14.2 14.1 14.9 0.78", "Ga 20 (5 O) 3.73 27.8 30.7 31.0 31.8 0.94", "Zn 59 (4 O) 3.83 -22.0 -22.3 -22.4 -23.8 0.45", "Zn 53 (4 O) 3.89 8.9 12.2 12.4 12.4 0.84", "Zn 50 (4 O) 3.97 26.8 23.3 23.6 23.9 0.75"]}, "run_times": ["r²SCAN ground state, with core levels and field gradients, in VASP, 2 runs (155 to 156 atoms): 425 to 499 s each on 16 vCPUs (Intel Xeon).", "LAK ground state, with core levels and field gradients, in VASP (155 atoms): 695 s on 16 vCPUs (AMD EPYC).", "HSE06 ground state, with core levels and field gradients, in VASP (155 atoms): 2,609 s on 16 vCPUs (Intel Xeon)."]}